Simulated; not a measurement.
{"formula": "AgAu4ZnAl2", "space_group": "R-3m", "property": "relaxed structure and formation energy", "method": {"name": "r²SCAN", "program": "our DFT code", "known_error": "On alloys and other crystals with few anions or none in our tests, it missed measured formation enthalpies by 0.05 eV per atom and volumes by 1.5% on average. Its competing phases and elements may have used any of our builds. Put on one zero, their energies agreed within 0.13 meV per atom in nine of ten, but about one magnetic run in fifty ended in another state."}, "notes": ["A learned potential took the relaxation's first steps, and DFT finished it. No distortion of lower symmetry was looked for, except any that an order of spins or orbitals brings, so the crystal may be unstable against one.", "The values with spin–orbit coupling rest on a further run, with no atom moved. All the others leave it out. In our tests on six compounds, our DFT code and VASP differed by 0.01 eV per atom on average in the coupling's effect on the formation energy.", "The hull is built from a list of measured and predicted phases of these elements, in the same method. Most of those were relaxed by a learned potential and then loosely by DFT, which in a few left the potential's cell as it was.", "In our tests the cohesive energies of 22 transition metals missed by 0.4 eV per atom on average, and a compound carries its elements' errors in proportion.", "The states at the Fermi level are averaged over about 0.1 eV.", "A label such as Au1 counts that element's sites, in the structure's order.", "The formation energy is relative to fcc Ag, fcc Au, hcp Zn and fcc Al.", "Our list of phases has no other structure of this formula, so none was compared."], "values": {"formation_energy_eV_per_atom": -0.242, "energy_above_hull_meV_per_atom": 50, "cohesive_energy_eV_per_atom": 3.39, "band_gap_eV": 0.0, "states_at_fermi_level_per_eV_per_atom": 0.22, "unenhanced_sommerfeld_coefficient_mJ_per_K2_per_mol_of_atoms": 0.53, "density_g_per_cm3": 12.96, "volume_Å3_per_atom": 16.26, "magnetic_order": "none", "formation_energy_with_spin_orbit_eV_per_atom": -0.253, "band_gap_with_spin_orbit_eV": 0.0, "states_at_fermi_level_with_spin_orbit_per_eV_per_atom": 0.23, "dimensions_of_bonding": 3, "is_polar": false, "nearest_neighbours_Å": {"Au–Zn": 2.63, "Au–Al": 2.69, "Ag–Au": 2.81}, "neighbours": {"Ag": "8 Au (6 at 2.81 and 2 at 2.91 Å) and 6 Al at 3.14 Å", "Au1": "3 Zn at 2.72 Å, 4 Al (1 at 2.74 and 3 at 2.83 Å), 1 Ag at 2.91 Å and 6 Au (3 at 3.05 and 3 at 3.18 Å)", "Au2": "1 Zn at 2.63 Å, 4 Al (3 at 2.69 and 1 at 2.85 Å), 3 Ag at 2.81 Å and 3 Au at 3.18 Å", "Zn": "8 Au (2 at 2.63 and 6 at 2.72 Å) [cube]", "Al": "8 Au at 2.69 to 2.85 Å and 3 Ag at 3.14 Å"}, "shortest_distances_of_other_pairs_Å": {"Zn–Al": 3.24}, "lowest_mixture_of_other_formulas": [{"formula": "Au7Al4", "space_group": "P2_1/m", "share_of_atoms": 0.55, "formation_energy_eV_per_atom": -0.349, "structure_is_from": "our own calculations"}, {"formula": "AgAuZn", "space_group": "P6_3/mmc", "share_of_atoms": 0.375, "formation_energy_eV_per_atom": -0.169, "structure_is_by_analogy": true}, {"formula": "AuAl2", "space_group": "Fm-3m", "share_of_atoms": 0.075, "formation_energy_eV_per_atom": -0.483, "structure_is_from": "the Materials Project"}], "energy_above_that_mixture_meV_per_atom": 50}, "structure": {"cell": {"a": 4.5, "c": 22.254}, "sites": [["Ag", "3a", 0, 0, 0], ["Au", "6c", 0, 0, 0.1306], ["Au", "6c", 0, 0, 0.3817], ["Zn", "3b", 0, 0, 0.5], ["Al", "6c", 0, 0, 0.2537]], "relaxed_in": "r²SCAN", "before_relaxation": {"source": "a calculated one from the Alexandria database", "space_group": "R-3m", "cell": {"a": 4.538, "c": 22.609}, "sites": [["Ag", "3a", 0, 0, 0], ["Au", "6c", 0, 0, 0.1303], ["Au", "6c", 0, 0, 0.3822], ["Zn", "3b", 0, 0, 0.5], ["Al", "6c", 0, 0, 0.2543]]}}, "notes_on_the_results": {"notes": ["No lower state came from starting with parallel spins."]}, "run_times": {"relaxation_and_ground_state": ["The learned potential PET-MAD, first guess at the structure, which DFT may not use (8 atoms): 12 s on 4 vCPUs (AMD EPYC).", "Our DFT code, r²SCAN single point, 5 runs (8 atoms): from 6 s (256 k-points, light settings) to 15 s (864 k-points) on 4 vCPUs (AMD EPYC), summing to 49 s.", "Our DFT code, r²SCAN relaxation (8 atoms, 256 k-points, 5 steps): 18 s on 4 vCPUs (AMD EPYC).", "Our DFT code, r²SCAN relaxation (8 atoms, 864 k-points, 4 steps): 10 s on 16 vCPUs (AMD EPYC).", "Our DFT code, r²SCAN single point with band energies (8 atoms, 392 k-points, bands at 180 k-points): 11 s on 16 vCPUs (AMD EPYC).", "Our DFT code, r²SCAN single point with density of states (8 atoms, 196 k-points, 1,568-point k-mesh for the density of states): 11 s on 4 vCPUs (AMD EPYC).", "Our DFT code, r²SCAN+SOC single point with density of states (8 atoms, 196 k-points, 1,568-point k-mesh for the density of states): 21 s on 16 vCPUs (AMD EPYC).", "Together these used 17 vCPU-minutes."]}}